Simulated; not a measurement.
{"formula": "SrAg2SiS4", "space_group": "I222", "property": "point defect", "of": {"defect": "Ag vacancy"}, "method": {"name": "HSE06 supercell at one k-point, with the atoms held where r²SCAN left them after a search in PBEsol, and corrected for its size", "program": "VASP 6.6.1, with our DFT code for the band gap and the permittivities, and pydefect 0.10.1 for the correction"}, "notes": ["Charges from +1 to −1 were calculated, in a supercell of 48 atoms whose images lie 10.2 Å apart. There, at one mean-value k-point, away from Γ, VASP relaxed seven defect structures with PBEsol, and then, with r²SCAN, the best at each charge that the defect held. A relaxation stops, often at its first step in the second functional, once it is predicted to gain under 4 meV more in the first or 8 meV in the second, and that gain is counted. One that runs out of steps may have up to 50 meV left. The size correction (after Kumagai and Oba) uses a static permittivity of 10.4 to 14.7 by axis.", "A shallow level's depth isn't the hybrid's own, since the model takes its mass and permittivity from the study in r²SCAN.", "The remaining notes are on the crystal's structure and ground state.", "r²SCAN puts Cu's and Ag's filled d levels too high, so such a compound's gap is typically 0.6 to 1.1 eV too narrow, and can close."], "caution": "Some of these results are doubtful; see the notes after them.", "structure": {"cell": {"a": 6.747, "b": 6.841, "c": 7.626}, "sites": [["Ag", "4i", 0, 0, 0.2966], ["Sr", "2b", 0.5, 0, 0], ["Si", "2d", 0, 0.5, 0], ["S", "8k", 0.1827, 0.3164, 0.8422]], "relaxed_in": "r²SCAN", "starting_structure": "a calculated one, made by putting other elements into a structure from the Materials Project or the Crystallography Open Database and relaxing it with the learned potential PET-OMat"}, "values": {"host_band_gap_eV": 1.71, "stable_charges": [0, -1], "transition_levels": [{"charges": "0/-1", "above_valence_band_eV": 0.04, "below_conduction_band_eV": 1.67, "kind": "shallow acceptor"}]}, "ground_state": {"method": "r²SCAN", "program": "our DFT code", "energy_above_hull_meV_per_atom": 0, "magnetic_order": "none"}, "notes_on_the_results": {"notes": ["VASP then ran HSE06 on two of the defect's structures and on the perfect cell, with the atoms held. Those are the states that were stable in r²SCAN or might become so, and the hybrid hasn't tested any other charge. The valence-band top is the perfect cell's highest level, moved by r²SCAN's step from its k-point to the true top, and the gap of 1.7 eV is HSE06's by our DFT code.", "As the Fermi level rises through the gap, the defect's charge goes from 0 to −1. (0/−1) is shallow: no deeper state of its hole was found, and a hydrogen-like model with a calculated band mass of 0.43 free-electron masses binds it by roughly 0.04 eV. No positive state was found to be stable in the gap.", "Counting from the valence-band top, the study from r²SCAN's energies, in the same gap, has (0/−1) shallow, about 0.04 eV from the valence-band top by a hydrogen-like model.", "At a charge of −1, its 4 nearest S (at first 2.51 to 2.71 Å away) move about 0.05 Å inwards.", "In HSE06 some of the charge is in a band at a charge of 0, so that state is left out.", "These further numbers aren't settled. A state at a charge of 0 isn't counted, since some of the charge is in a band. If it is counted, then by HSE06's own states, at 0 and −1, (0/−1) lies 0.17 eV inside the valence band. The energy of so spread a hole depends on the cell. At its one k-point, the perfect crystal's highest filled level lies 0.37 eV below the valence-band top, and the hole gains up to 0.12 eV by exchange with itself."], "on_the_method": {"known_error": "This sort of defect wasn't checked systematically, but donors' levels deeper than 0.1 eV were 0.3 eV from measured ones on average, and anion vacancies' 0.5 eV."}}, "run_times": {"this_property": ["Our DFT code, r²SCAN single point (8 atoms, 4×4×4 k-mesh): 5 s on 4 vCPUs (AMD EPYC).", "Our DFT code, HSE06 single point (8 atoms, 96 k-points): 4.3 min on 16 vCPUs (AMD EPYC).", "Our DFT code, r²SCAN single point with band energies (8 atoms, 108 k-points, bands at 4 k-points): 11 s on 4 vCPUs (AMD EPYC).", "Our DFT code, r²SCAN DFPT Γ-point phonons, permittivity and Born charges with their ground state (8 atoms, 96 k-points, further k-points of its own for the field's response): 96 s on 4 vCPUs (Intel Xeon Platinum 8488C).", "pydefect, finite-size charge corrections, 7 runs: 2 s each on 4 vCPUs (AMD EPYC), summing to 14 s.", "Its runs, timed or not, include those on the perfect crystal, and the semilocal search for the defect's structures."]}}